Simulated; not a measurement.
{"formula": "RbCeIn2Br6", "space_group": "R3", "property": "band gap", "method": {"name": "HSE06, without phonons or spin–orbit coupling", "program": "dft", "known_error": "We have no test on such magnets, and in our tests on 44 magnetic insulators of 3d metals HSE06 missed the measured gap by 0.7 eV on average."}, "notes": ["The least direct gap is taken within one spin.", "HSE06 with spin–orbit coupling isn't set up here for magnets.", "Spin–orbit coupling, which is left out, splits a partly filled f shell, and may change this gap markedly.", "Coordinates of k are in the reciprocal axes of the conventional cell.", "The remaining notes are on the crystal's structure and ground state.", "r²SCAN+U can choose the wrong magnetic order, or give one to a crystal that really has none."], "caution": "The crystal's structure or ground state is in some doubt; see the notes after the results.", "structure": {"cell": {"a": 8.318, "c": 20.587}, "sites": [["Rb", "3a", 0, 0, 0], ["Ce", "3a", 0, 0, 0.4852], ["In", "3a", 0, 0, 0.2792], ["In", "3a", 0, 0, 0.7903], ["Br", "9b", 0.0122, 0.7371, 0.3917], ["Br", "9b", 0.0091, 0.3937, 0.2234]], "relaxed_in": "r²SCAN+U (U = 1 eV on Ce)", "starting_structure": "a calculated one from the Alexandria database"}, "values": {"band_gap_eV": 3.82, "gap_type": "between opposite spins", "valence_top_at": "Γ", "conduction_bottom_at": "zone-boundary point k = (0.5, 0, 0.5)", "least_direct_gap_eV": 3.85, "least_direct_gap_at": "Γ", "band_gap_with_spin_orbit_eV": null, "sizes_of_the_largest_moments_within_atomic_spheres_μB": {"Ce": 0.99}}, "ground_state": {"method": "r²SCAN+U", "program": "dft", "energy_above_hull_meV_per_atom": 48, "band_gap_eV": 2.14, "magnetic_order": "ferromagnetic", "kind_of_order_is_decided_in_this_method": false}, "notes_on_the_results": {"notes": ["The valence top is in the minority spin, and the conduction bottom in the other.", "The remaining notes are on the crystal's structure and ground state.", "The magnetic order is undecided, since the lowest states are too close to rank with confidence. The spins lie 8.3 Å or more apart and hardly couple, so they would be paramagnetic at all but the lowest temperatures."]}, "run_times": {"this_property": ["HSE06 single point with band energies (10 atoms, 16 k-points, bands at 3 k-points, spin-polarised): 4.4 min on 16 vCPUs (AMD EPYC)."]}}